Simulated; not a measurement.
{"formula": "MgPdF6", "space_group": "P-31c", "property": "band gap", "method": {"name": "HSE06, without phonons or spin–orbit coupling, but for the values that name the coupling", "program": "dft", "known_error": "We have no test on such crystals, and in our tests on nine compounds of Pd, Pt or Ir without moments, none an oxide, fluoride or chloride, HSE06 missed the measured gap by 0.3 eV on average, either way."}, "notes": ["If this gap lies between the filled and the empty d levels of Pd, excitations within that shell can absorb light far below it."], "caution": "The crystal's structure or ground state is in some doubt; see the notes after the results.", "structure": {"cell": {"a": 4.864, "c": 9.17}, "sites": [["Mg", "2c", "1/3", "2/3", 0.25], ["Pd", "2b", 0, 0, 0], ["F", "12i", 0.0121, 0.3259, 0.1217]], "relaxed_in": "r²SCAN", "starting_structure": "a calculated one from the Alexandria database"}, "values": {"band_gap_eV": 4.09, "gap_type": "direct", "valence_top_at": "M", "conduction_bottom_at": "M", "least_direct_gap_eV": 4.09, "band_gap_with_spin_orbit_eV": 4.09}, "ground_state": {"method": "r²SCAN", "program": "dft", "energy_above_hull_meV_per_atom": 8, "band_gap_eV": 2.32, "magnetic_order": "none"}, "notes_on_the_results": {"notes": ["Spin–orbit coupling doesn't change the gap in r²SCAN on this structure, and so is taken not to change HSE06's.", "The remaining notes are on the crystal's structure and ground state.", "The crystal lies 8 meV per atom above another structure of this formula, a measured one (COD 1537398) in space group R-3."]}, "run_times": {"this_property": ["HSE06 single point with band energies (16 atoms, 75 k-points, bands at 5 k-points): 27 s on 16 vCPUs (AMD EPYC).", "r²SCAN+SOC single point with band energies (16 atoms, 75 k-points, with a search for the band edges over many further k-points): 9 s on 16 vCPUs (AMD EPYC).", "Together these used 9.6 vCPU-minutes.", "Of these, the runs added for a study of the band edges with spin–orbit coupling (methods run: r²SCAN+SOC) used 2.4 vCPU-minutes.", "A calculation may also rest on runs that weren't added for it."]}}